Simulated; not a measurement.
{"formula": "TaFeB2", "space_group": "Pnma", "property": "electric field gradients and quadrupole couplings", "method": {"name": "r²SCAN", "program": "dft", "known_error": "In our tests on 74 crystals, none a known magnet or with a U, 83 quadrupole couplings lay typically 10% from the measured ones, but small ones can be far off, and in four salts with nearly degenerate d orbitals Fe's Mössbauer splittings were mostly 1.6 to 3 times too large."}, "notes": ["The gradients are for atoms at rest. Vzz is the tensor's principal value of largest size. A coupling is the size of eQVzz/h, for the isotope's tabulated quadrupole moment Q (Stone, IAEA, INDC(NDS)-0833, 2021). A site's number counts its element's sites in the structure's order.", "Spin–orbit coupling is left out, which can move the gradients at and beside Ta. In our tests it moved some heavy elements' by next to nothing, and Bi's in Bi₂Se₃ by over half.", "The gradients are those of the magnetic state, whose order, uneven filling of the orbitals or slight distortion can give a site a gradient or an asymmetry that the structure's symmetry forbids. Where it makes a site's atoms differ, the largest is given. An NQR line leaves out the hyperfine field of that order, which would split it.", "The remaining notes are on the crystal's structure and ground state.", "r²SCAN can give a metal moments that are too large, or that the real one lacks, and can choose the wrong order."], "caution": "Some of these results are doubtful; see the notes after them.", "values": {"sites": {"Ta": {"Vzz_1e21_V_per_m2": 12.2, "asymmetry": 0.75, "isotope": "181Ta", "quadrupole_coupling_size_MHz": 932, "highest_NQR_line_MHz": 188}, "Fe": {"Vzz_1e21_V_per_m2": 2.97, "asymmetry": 0.67}, "B1": {"Vzz_1e21_V_per_m2": -0.47, "asymmetry": 0.9, "Vzz_axis": "at 62° to its shortest bond (to B)", "isotope": "11B", "quadrupole_coupling_size_MHz": 0.458, "highest_NQR_line_MHz": 0.258}, "B2": {"Vzz_1e21_V_per_m2": 0.14, "asymmetry": 0.53, "Vzz_axis": "at 78° to its shortest bond (to B)", "isotope": "11B", "quadrupole_coupling_size_MHz": 0.14, "highest_NQR_line_MHz": 0.073}}}, "structure": {"cell": {"a": 6.132, "b": 3.062, "c": 8.246}, "sites": [["Ta", "4c", 0.1368, 0.25, 0.1343], ["Fe", "4c", 0.4909, 0.25, 0.8902], ["B", "4c", 0.1633, 0.25, 0.8305], ["B", "4c", 0.25, 0.25, 0.4239]], "relaxed_in": "r²SCAN", "starting_structure": "a calculated one from the Open Quantum Materials Database"}, "ground_state": {"method": "r²SCAN", "program": "dft", "energy_above_hull_meV_per_atom": 0, "magnetic_order": "antiferromagnetic"}, "notes_on_the_results": {"notes": ["By Löwdin's projections, B1's p orbital along the axis of Vzz holds 0.98 electrons, and the two across it 0.89 each on average; B2's p orbital along the axis of Vzz holds 0.94 electrons, and the two across it 0.92 each on average. These counts move charge from anions to cations, so they compare only between sites with like neighbours, and to about 0.03 electron. In our tests an imbalance of under 0.2 electron followed the gradient poorly.", "At Ta and Fe, a coarser mesh of k-points may change the gradient by up to a quarter, or by 0.04 × 10²¹ V/m² where it is small.", "Where the asymmetry is near 1, Vzz's sign and axis say little."]}, "run_times": {"this_property": ["r²SCAN single point with electric field gradients, 2 runs (16 atoms, spin-polarised): 49 s (528 k-points) and 78 s (1,248 k-points) on 16 vCPUs (AMD EPYC).", "r²SCAN single point (16 atoms, 528 k-points, spin-polarised): 52 s on 16 vCPUs (AMD EPYC).", "Together these used 48 vCPU-minutes."]}}